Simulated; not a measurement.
{"material": "amorphous Zr₀.₈Mg₀.₂O₁.₈ on monolayer MoS₂", "family": "amorphous insulators on monolayer channels", "design": {"channel": "MoS2", "host": "Zr", "guest": "Mg", "share": 0.2, "nitrogen": 0}, "what": "one cell of amorphous Zr₀.₈Mg₀.₂O₁.₈", "formula": "Mg7Zr28O63", "method": "Quenched from the melt with the learned potential PET-MAD, which also gave the vibrations, and relaxed with its cell in r²SCAN (our DFT code). The gap with vibrations is from one snapshot, so its difference from the gap at rest is noisy. A gap is at Γ. It passes over one filled level for every 20 anions, and up to as many empty ones that are spread over fewer than ten atoms. The optical permittivity is from r²SCAN in VASP.", "check_against_measurements": {"summary": "This method failed its check, against 20 barriers for holes by photoemission on MoS₂ and WS₂ of one or more layers. A change of insulator was 1.31 eV off (root mean square), where 0.5 was allowed and predicting no change gives 1.28. The values were 1.0 eV off, and the worst, one each of TiO₂ and ZnO, 2.5 eV. Three changes of channel on silica were 0.95 eV off, against 0.57. Six conduction edges by internal photoemission were from 0.4 eV too low to 1.4 eV too high. These figures are from before hydrogen was tethered to the anions in the melt. The channel's gap, which the barrier for electrons subtracts, is unchecked, as are the density, the permittivity and the bonds.", "properties": {}}, "caveats": ["By our own rule, a cell is partly crystallised if its cations' strongest Bragg peak is over half a perfect crystal's. Glassy ones have 0.15 to 0.4 of it, and some lie between.", "The hybrid's gaps of these glasses can miss those of real films by about 2 eV either way. Silica's is 9.9 eV against a measured 8.9 (Afanas'ev and Stesmans, 2000)."], "quench_ps": 14.4, "partly_crystallised": false, "density_g_cm3": 4.781, "optical_permittivity_zz": 3.966, "gap_ev": {"r2scan": 4.349, "hse06": 5.423, "dielectric_dependent_pbe0": 6.21, "dielectric_dependent_pbe0_with_vibrations": 6.017}, "cations": {"Mg": {"anions_around": 4.857, "median_bond_angstrom": 2.042}, "Zr": {"anions_around": 6.25, "median_bond_angstrom": 2.105}}, "largest_force_left_ev_angstrom": 0.036, "structure_from_learned_potential": {"lattice_angstrom": [[10.925, 0.0, 0.0], [0.0, 10.925, 0.0], [0.0, 0.0, 10.925]], "sites_fractional": [["Mg", 0.2594, 0.7127, 0.4032], ["Zr", 0.7465, 0.2852, 0.3288], ["Mg", 0.1789, 0.2929, 0.6889], ["Zr", 0.2843, 0.7648, 0.9015], ["Zr", 0.2559, 0.0126, 0.3553], ["O", 0.1203, 0.338, 0.5209], ["O", 0.5639, 0.3321, 0.8218], ["Zr", 0.7837, 0.8853, 0.0869], ["O", 0.8225, 0.3098, 0.1579], ["O", 0.011, 0.9477, 0.7685], ["O", 0.1544, 0.3852, 0.2509], ["O", 0.0642, 0.4013, 0.7871], ["O", 0.5032, 0.1203, 0.9324], ["Zr", 0.5356, 0.0683, 0.1137], ["O", 0.8992, 0.6944, 0.7564], ["O", 0.9518, 0.7867, 0.0643], ["O", 0.1479, 0.0723, 0.2048], ["O", 0.3969, 0.6616, 0.2924], ["Zr", 0.7702, 0.5924, 0.6552], ["O", 0.9345, 0.3382, 0.367], ["Zr", 0.5029, 0.5464, 0.4269], ["O", 0.51, 0.4161, 0.0299], ["Mg", 0.2532, 0.3913, 0.413], ["O", 0.4097, 0.2175, 0.1307], ["Zr", 0.9886, 0.5087, 0.4505], ["O", 0.4008, 0.4111, 0.5455], ["Zr", 0.4448, 0.7919, 0.1511], ["Zr", 0.8576, 0.8786, 0.7319], ["O", 0.6256, 0.9388, 0.46], ["O", 0.5958, 0.245, 0.4595], ["O", 0.6298, 0.6837, 0.3899], ["O", 0.6083, 0.5012, 0.5972], ["O", 0.0066, 0.0394, 0.9842], ["O", 0.6082, 0.8882, 0.1445], ["O", 0.3032, 0.1955, 0.3451], ["Zr", 0.8892, 0.1551, 0.0586], ["Zr", 0.3959, 0.5175, 0.1432], ["O", 0.8947, 0.0043, 0.1806], ["O", 0.7172, 0.061, 0.0163], ["O", 0.9099, 0.5515, 0.2761], ["Zr", 0.5411, 0.3187, 0.6243], ["O", 0.7803, 0.5841, 0.05], ["O", 0.112, 0.6723, 0.8931], ["O", 0.3075, 0.3665, 0.7977], ["Zr", 0.6635, 0.157, 0.84], ["Zr", 0.8936, 0.3329, 0.7488], ["Zr", 0.005, 0.1934, 0.4887], ["Zr", 0.1833, 0.4929, 0.8914], ["O", 0.8497, 0.9413, 0.5511], ["O", 0.697, 0.7605, 0.6222], ["Zr", 0.6973, 0.0767, 0.5567], ["O", 0.3538, 0.9269, 0.4944], ["O", 0.8207, 0.1526, 0.4407], ["O", 0.4128, 0.6663, 0.5358], ["O", 0.2748, 0.4086, 0.0371], ["O", 0.317, 0.6057, 0.8132], ["Zr", 0.2199, 0.2322, 0.153], ["Zr", 0.3982, 0.2837, 0.9339], ["O", 0.1549, 0.5724, 0.4373], ["O", 0.1766, 0.8449, 0.2888], ["O", 0.6225, 0.1733, 0.2349], ["O", 0.7622, 0.8241, 0.9077], ["O", 0.7968, 0.7825, 0.2575], ["O", 0.9849, 0.1957, 0.6685], ["Mg", 0.4413, 0.577, 0.6923], ["Zr", 0.9887, 0.4129, 0.1721], ["Zr", 0.77, 0.8104, 0.4444], ["O", 0.5797, 0.6234, 0.8191], ["O", 0.5152, 0.1316, 0.6623], ["O", 0.4532, 0.8253, 0.9667], ["O", 0.7206, 0.0136, 0.7405], ["O", 0.3115, 0.6666, 0.0718], ["O", 0.4002, 0.9666, 0.2096], ["O", 0.4909, 0.8763, 0.7077], ["O", 0.1125, 0.0568, 0.4571], ["O", 0.6655, 0.4552, 0.3287], ["O", 0.02, 0.5039, 0.0146], ["Zr", 0.1508, 0.0321, 0.8625], ["Mg", 0.4704, 0.2507, 0.3114], ["Mg", 0.5159, 0.8148, 0.5398], ["Zr", 0.3707, 0.0022, 0.663], ["O", 0.2428, 0.1702, 0.9669], ["O", 0.7933, 0.4886, 0.8235], ["O", 0.2608, 0.9012, 0.7787], ["O", 0.2406, 0.1267, 0.719], ["O", 0.8224, 0.24, 0.8994], ["O", 0.4114, 0.4256, 0.3058], ["Zr", 0.0742, 0.9137, 0.1418], ["Mg", 0.5869, 0.807, 0.8393], ["O", 0.8746, 0.6576, 0.4984], ["Zr", 0.7322, 0.608, 0.2353], ["O", 0.0419, 0.2594, 0.0814], ["Zr", 0.9308, 0.653, 0.938], ["Zr", 0.6428, 0.5107, 0.94], ["O", 0.727, 0.2472, 0.6728], ["O", 0.562, 0.6242, 0.1242], ["O", 0.1947, 0.8996, 0.0059], ["O", 0.8819, 0.4461, 0.5979]]}, "structure_after_r2scan": {"lattice_angstrom": [[10.88, 0.046, -0.477], [0.046, 11.017, 0.097], [-0.477, 0.097, 10.837]], "sites_fractional": [["Mg", 0.2566, 0.7062, 0.3915], ["Zr", 0.7523, 0.2815, 0.3295], ["Mg", 0.1878, 0.3169, 0.7052], ["Zr", 0.2568, 0.7851, 0.8821], ["Zr", 0.2655, 0.0177, 0.3558], ["O", 0.1298, 0.3419, 0.5311], ["O", 0.5683, 0.326, 0.8115], ["Zr", 0.7805, 0.8824, 0.0915], ["O", 0.8219, 0.3, 0.161], ["O", 0.0075, 0.9256, 0.7784], ["O", 0.1513, 0.3802, 0.2549], ["O", 0.0676, 0.4106, 0.8022], ["O", 0.498, 0.119, 0.9236], ["Zr", 0.5321, 0.0645, 0.1107], ["O", 0.8917, 0.6848, 0.7672], ["O", 0.9492, 0.787, 0.0776], ["O", 0.1488, 0.0773, 0.2011], ["O", 0.387, 0.6597, 0.2795], ["Zr", 0.7839, 0.583, 0.6435], ["O", 0.9405, 0.3335, 0.374], ["Zr", 0.5012, 0.5537, 0.4268], ["O", 0.5103, 0.4083, 0.0232], ["Mg", 0.2589, 0.3857, 0.4156], ["O", 0.4066, 0.2103, 0.1222], ["Zr", 0.9967, 0.5048, 0.4557], ["O", 0.4051, 0.4182, 0.552], ["Zr", 0.4383, 0.7901, 0.1444], ["Zr", 0.8475, 0.8662, 0.7352], ["O", 0.6213, 0.9361, 0.4585], ["O", 0.6024, 0.2395, 0.4543], ["O", 0.6312, 0.6744, 0.381], ["O", 0.631, 0.4887, 0.5737], ["O", 0.001, 0.0475, 0.9757], ["O", 0.6019, 0.8857, 0.1348], ["O", 0.3144, 0.1974, 0.3416], ["Zr", 0.8893, 0.1517, 0.0647], ["Zr", 0.405, 0.5132, 0.1342], ["O", 0.903, 0.9989, 0.1805], ["O", 0.7155, 0.0563, 0.0137], ["O", 0.9128, 0.5473, 0.2787], ["Zr", 0.5587, 0.3214, 0.6152], ["O", 0.7728, 0.5631, 0.0476], ["O", 0.0964, 0.6889, 0.9115], ["O", 0.3151, 0.4134, 0.8044], ["Zr", 0.6612, 0.1486, 0.8369], ["Zr", 0.9003, 0.3293, 0.7631], ["Zr", 0.0168, 0.1949, 0.5072], ["Zr", 0.182, 0.5189, 0.9038], ["O", 0.848, 0.9314, 0.5552], ["O", 0.6962, 0.7507, 0.6154], ["Zr", 0.7026, 0.0745, 0.5544], ["O", 0.3655, 0.9486, 0.5093], ["O", 0.8325, 0.1503, 0.4534], ["O", 0.4135, 0.6699, 0.5312], ["O", 0.2726, 0.4033, 0.0405], ["O", 0.2652, 0.6398, 0.7764], ["Zr", 0.2178, 0.2391, 0.1508], ["Zr", 0.3809, 0.274, 0.9218], ["O", 0.1612, 0.5678, 0.4387], ["O", 0.1849, 0.8512, 0.29], ["O", 0.6279, 0.1653, 0.2335], ["O", 0.7532, 0.8085, 0.9148], ["O", 0.7917, 0.7774, 0.2577], ["O", 0.0258, 0.188, 0.7034], ["Mg", 0.3887, 0.5565, 0.6917], ["Zr", 0.9822, 0.4108, 0.1729], ["Zr", 0.7611, 0.8073, 0.4411], ["O", 0.5499, 0.6041, 0.8167], ["O", 0.5367, 0.1326, 0.6588], ["O", 0.4321, 0.8232, 0.9606], ["O", 0.7332, 0.0138, 0.7412], ["O", 0.3084, 0.6482, 0.0422], ["O", 0.4033, 0.9633, 0.211], ["O", 0.4987, 0.8849, 0.7254], ["O", 0.1289, 0.0726, 0.4627], ["O", 0.6691, 0.4471, 0.3159], ["O", 0.022, 0.5098, 0.0243], ["Zr", 0.1292, 0.056, 0.845], ["Mg", 0.4775, 0.2501, 0.3023], ["Mg", 0.5137, 0.8222, 0.5584], ["Zr", 0.3834, 0.0196, 0.68], ["O", 0.2222, 0.1825, 0.9614], ["O", 0.7911, 0.4761, 0.8122], ["O", 0.2478, 0.9356, 0.7673], ["O", 0.2944, 0.1724, 0.7458], ["O", 0.8159, 0.2412, 0.9047], ["O", 0.4153, 0.4251, 0.305], ["Zr", 0.0792, 0.9185, 0.1322], ["Mg", 0.5702, 0.7816, 0.8583], ["O", 0.8801, 0.6526, 0.4997], ["Zr", 0.7284, 0.6003, 0.2313], ["O", 0.0346, 0.2656, 0.0763], ["Zr", 0.9202, 0.654, 0.9533], ["Zr", 0.6376, 0.4833, 0.9205], ["O", 0.7436, 0.2431, 0.6719], ["O", 0.5577, 0.6314, 0.1258], ["O", 0.1923, 0.9129, 0.9992], ["O", 0.8974, 0.4346, 0.6018]]}, "run_times": ["r²SCAN and HSE06 on the channel in our DFT code, 2 runs (3 to 12 atoms): 8 to 30 s each on 16 vCPUs (AMD EPYC, Intel Xeon).", "melt, quench and vibrations of the glass with PET-MAD, 6 runs (98 atoms): 1,348 to 2,539 s each on 4 vCPUs (AMD EPYC).", "r²SCAN relaxation of the glass in our DFT code, 6 runs (98 atoms): 128 to 372 s each on 16 vCPUs (AMD EPYC, Intel Xeon).", "levels of the glass in our DFT code, once with HSE06 and twice with dielectric-dependent PBE0, 6 runs (98 atoms): 221 to 658 s each on 16 vCPUs (AMD EPYC, Intel Xeon).", "melt and quench of the film with PET-MAD, 16 runs (124 atoms): 1,217 to 3,455 s each on 4 vCPUs (AMD EPYC, Intel Xeon).", "relaxation of the sheet on the film with PET-MAD and D3, 16 runs (160 atoms): 345 to 771 s each on 4 vCPUs (AMD EPYC, Intel Xeon).", "r²SCAN+rVV10 relaxation of the stack in our DFT code, 16 runs (160 atoms): 58 to 186 s each on 16 vCPUs (AMD EPYC, Intel Xeon)."]}